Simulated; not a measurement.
{"formula": "SrTe", "space_group": "Fm-3m", "property": "the elastic constants, and the bulk, shear and Young's moduli, in a hybrid", "method": {"name": "small strains in a hybrid, starting from the crystal as relaxed in r²SCANh", "program": "dft", "run_in": "r²SCANh", "as_run": ["The DFT code strained the relaxed crystal in r²SCANh. Its stresses are corrected for a coarse k-mesh by runs of r²SCAN."], "in_general": "The crystal is strained slightly along each independent direction, in the hybrid that relaxed it and its own magnetic order. Each cell's atoms are relaxed on a coarse k-mesh, and r²SCAN's change of stress on a fine one corrects for that, except in a magnetic or correlated insulator, or where a strain nearly closes r²SCAN's gap. The moduli are Hill's means at 0 K. The DFT code relaxes the crystal and each strained cell's atoms, and gives the stresses. Our own scripts combine them and fit the constants."}, "notes": ["The DFT code strained the relaxed crystal in r²SCANh. Its stresses are corrected for a coarse k-mesh by runs of r²SCAN."], "values": {"bulk_modulus_in_GPa": 35, "shear_modulus_in_GPa": 23, "Young's_modulus_in_GPa": 56}, "structure": {"cell": {"a": 6.706}, "sites": [["Sr", "4a", 0, 0, 0], ["Te", "4b", 0.5, 0.5, 0.5]], "relaxed_in": "r²SCANh", "starting_structure": "a calculated one from the Materials Project"}, "notes_on_the_results": {"notes": ["Elastic constants in GPa (atoms relaxed under strains of about 1%): C₁₁ = 82.5, C₁₂ = 11.3, C₄₄ = 16.6.", "A polycrystal, by Hill's mean: bulk modulus 35.1 GPa, shear modulus 22.7 GPa, Young's modulus 55.9 GPa, Poisson's ratio 0.23.", "Held at the hybrid's lattice and not its own, and with its atoms relaxed, r²SCAN gives a bulk modulus of 35.0 GPa and a shear modulus of 22.5 GPa."]}, "run_times": {"this_calculation": ["r²SCAN relaxation in a fixed cell for the elastic constants, 3 runs (2 atoms, 6×6×6 k-mesh, 1 step): 2 to 4 s each on 4 vCPUs (Intel Xeon), summing to 9 s.", "r²SCANh relaxation in a fixed cell for the elastic constants, 2 runs (2 atoms, 4×4×4 k-mesh, 1 step): 7 to 10 s each on 16 vCPUs (AMD EPYC).", "r²SCAN single point for the elastic constants, 4 runs (2 atoms): from 2 s (4×4×4 k-mesh) to 3 s (6×6×6 k-mesh) on 4 vCPUs (Intel Xeon), summing to 10 s.", "Together these used 5.8 vCPU-minutes."]}}